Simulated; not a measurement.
{"formula": "Sc2MnPtC", "space_group": "P4/mmm", "property": "Bader charges", "method": {"name": "r²SCAN, with Bader's analysis of the density", "program": "our DFT code", "known_error": "In our tests on over 100 crystals, our DFT code's and VASP's mean charges of an element differed by 0.01 e in the median, and by about 0.3 e at most, in perchlorates, where our DFT code's match a calculation with all the electrons."}, "notes": ["A Bader charge is not an oxidation state: in a salt it's usually smaller, and in an alloy it also counts how the atoms share the space.", "Our own script averages the atoms' charges, and gives any maximum of the density on a bond between two like atoms of a non-metal or metalloid to those atoms.", "Electrons between the atoms, as in an electride, count as an atom's unless the density has a maximum there.", "The values leave out spin–orbit coupling.", "The remaining notes are on the crystal's structure and ground state.", "r²SCAN can give a metal moments that are too large, or that the real one lacks, and can choose the wrong order."], "values": {"mean_charges_e": {"Sc": 1.68, "Mn": 0.65, "Pt": -2.04, "C": -1.98}, "mean_basin_volumes_Å3": {"Sc": 10.1, "Mn": 13.1, "Pt": 30.4, "C": 13.4}}, "structure": {"cell": {"a": 4.48, "c": 3.841}, "sites": [["Sc", "2e", 0, 0.5, 0.5], ["Mn", "1a", 0, 0, 0], ["Pt", "1c", 0.5, 0.5, 0], ["C", "1b", 0, 0, 0.5]], "relaxed_in": "r²SCAN", "starting_structure": "a calculated one from the Alexandria database"}, "ground_state": {"method": "r²SCAN", "program": "our DFT code", "energy_above_hull_meV_per_atom": 0, "magnetic_order": "antiferromagnetic"}, "run_times": {"this_property": ["Our DFT code, r²SCAN single point with Bader charges (10 atoms, 588 k-points, spin-polarised): 22 s on 16 vCPUs (AMD EPYC)."]}}